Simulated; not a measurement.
{"formula": "InSe", "space_group": "Fm-3m", "property": "surface energy and work function", "of": {"face": "(1 1 0)", "termination": "half a plane of InSe, with InSe at 2.07 Å beneath it as cut"}, "method": {"name": "r²SCAN on a slab", "program": "dft", "known_error": "In our r²SCAN tests, work functions were 0.2 eV too low on average and up to 0.7 (37 faces of 16 crystals), and five elements' mean surface energies within 21% of measurement; compounds' are untested."}, "notes": ["The surface stress is rough: in our test on one face of a metal, it went from 0.8 to 1.9 N/m with the mesh and the thickness.", "The cut leaves half of one plane on each side, and a face that ends in a whole plane can have very different values.", "The cut breaks 16.5 In–Se (2.93 Å) bonds per nm², for the two new faces together.", "The slab is bare and stoichiometric. A learned potential (PET-OMat) chose its cut and starting positions, from which r²SCAN relaxed it. A reconstruction may have been missed, and no other thickness was tried."], "caution": "Some of these results are doubtful; see the notes after them.", "structure": {"cell": {"a": 5.862}, "sites": [["In", "4a", 0, 0, 0], ["Se", "4b", 0.5, 0.5, 0.5]], "relaxed_in": "r²SCAN", "starting_structure": "a calculated one from the Materials Cloud three-dimensional crystals database, as copied in the data set Massive Atomic Diversity", "slab": {"atoms": 32, "thickness_A": 16.6, "surface_cell": {"a": 5.86, "b": 8.29, "gamma": 90.0}}}, "values": {"surface_energy_J_per_m2": 0.26, "work_function_eV": 4.35, "tensile_surface_stress_averaged_over_directions_N_per_m": 2.1, "outer_atoms_move_out_from_slab_middle_A": {"In": -0.24, "Se": -0.03}}, "measured": ["Measured on InSe (R3m): work function 4.5 eV ((001) face, XPS secondary-electron cutoff)."], "ground_state": {"method": "r²SCAN", "program": "dft", "energy_above_hull_meV_per_atom": 134, "magnetic_order": "none"}, "notes_on_the_results": {"notes": ["The atoms of so soft a crystal can stay where the learned potential left them, with forces under the limit, so the outer atoms' moves are unsure.", "Another cut of this face gives 0.22 J/m².", "The remaining notes are on the crystal's structure and ground state.", "The crystal lies 134 meV per atom above another structure of this formula, one from the Materials Project in space group P6_3/mmc."]}, "run_times": {"this_property": ["The learned potential PET-OMat, first guess at the structure, which DFT may not use (2 atoms): 8 s on 4 vCPUs (Intel Xeon).", "The learned potential PET-OMat, screening and relaxations of candidate slabs, 3 runs (at most 112 atoms): from 21 s (1 face) to 48 s (7 faces) on 16 vCPUs, summing to 95 s.", "r²SCAN relaxation in a fixed cell, 4 runs (cell with vacuum): from 10 s (10 atoms, 81 k-points, 5 steps) to 55 s (32 atoms, 35 k-points, 12 steps) on 16 vCPUs (AMD EPYC), summing to 2.2 min.", "r²SCAN single point, 3 runs (cell with vacuum): from 25 s (16 atoms, 140 k-points) to 42 s (20 atoms, 112 k-points) on 16 vCPUs (AMD EPYC), summing to 1.7 min.", "r²SCAN single point, 5 runs: from 24 s (10 atoms, 196 k-points, cell with vacuum) to 72 s (4 atoms, 2,240 k-points) on 4 vCPUs (AMD EPYC), summing to 3.6 min.", "Together these used 1.7 vCPU-hours.", "These runs were for 4 cuts of its faces together."]}}